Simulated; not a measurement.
{"series": "Ions by the loss of X from OsX4, in the gas", "what_changes": "the ligand X", "about": "These values are gathered from the members' own records, and the series may have further members that aren't given here. A pair of members is compared in the methods that have both. The methods disagree on it if two put it in opposite orders, each by more than any stated margin, and it's otherwise too close to tell if one is within that margin. Signs are counted likewise. A percentage is null where the mean size is within the margin. Agreement between methods doesn't show that they're right.", "quantities": [{"quantity": "the threshold at 0 K of dissociative attachment, with the electron on what is lost, in eV", "methods_and_checks": ["A threshold is the least energy that an electron has to bring for the parts at rest, with no barrier or resonance calculated, and a negative one means that the step gives out energy. Single points in PySCF, in a triple-zeta basis with diffuse functions (quadruple zeta for CCSD(T)), on ωB97X-D3(BJ) structures, with a shared spin–orbit shift and, unless the value is vertical, zero-point energy. A member may never have been made. Each ion has the lowest form that any start reached. Other isomers weren't searched for, and may lie lower. Thresholds of attachment aren't checked against measurements."], "members": [{"member": "e⁻ + OsH4 → OsH3 + H⁻ (X = H)", "ωB97M-V": 2.17, "PBE0-D3(BJ)": 2.3, "r²SCAN-D4": 2.33, "B2GP-PLYP-D3(BJ)": 2.4, "CCSD(T)": 2.26}, {"member": "e⁻ + OsMe4 → OsMe3 + CH3⁻ (X = Me)", "ωB97M-V": 2.86, "PBE0-D3(BJ)": 3.02, "r²SCAN-D4": 3.02, "B2GP-PLYP-D3(BJ)": 3.05, "CCSD(T)": 2.92}, {"member": "e⁻ + OsF4 → OsF3 + F⁻ (X = F)", "note": "The methods disagree on the spin of OsF4: the triplet is lower in r²SCAN-D4, by up to 0.07 eV. The relaxed OsF4 is taken as the quintet in every method.", "ωB97M-V": 0.86, "PBE0-D3(BJ)": 1.08, "r²SCAN-D4": 1.19, "B2GP-PLYP-D3(BJ)": 0.89, "CCSD(T)": 0.97}, {"member": "e⁻ + OsCl4 → OsCl3 + Cl⁻ (X = Cl)", "note": "The methods disagree on the spin of OsCl4: the singlet is lower in B2GP-PLYP-D3(BJ), by up to 0.04 eV. The relaxed OsCl4 is taken as the quintet in every method.", "ωB97M-V": -0.9, "PBE0-D3(BJ)": -0.62, "r²SCAN-D4": -0.55, "B2GP-PLYP-D3(BJ)": -0.72, "CCSD(T)": -0.81}, {"member": "e⁻ + OsBr4 → OsBr3 + Br⁻ (X = Br)", "note": "The methods disagree on the spin of OsBr4: the quintet is lower in PBE0-D3(BJ) and r²SCAN-D4, by up to 0.02 eV. The relaxed OsBr4 is taken as the singlet in every method.", "ωB97M-V": -0.86, "PBE0-D3(BJ)": -0.63, "r²SCAN-D4": -0.58, "B2GP-PLYP-D3(BJ)": -0.42, "CCSD(T)": -0.77}, {"member": "e⁻ + OsI4 → OsI3 + I⁻ (X = I)", "ωB97M-V": -1.03, "PBE0-D3(BJ)": -0.71, "r²SCAN-D4": -0.7, "B2GP-PLYP-D3(BJ)": -0.27, "CCSD(T)": -0.85}, {"member": "e⁻ + Os(OH)4 → Os(OH)3 + OH⁻ (X = OH, hydroxo)", "note": "The methods disagree on the spin of Os(OH)4: the singlet is lower in ωB97M-V, by up to 0.02 eV. The relaxed Os(OH)4 is taken as the triplet in every method. The quintet of Os(OH)4 lies too close to its triplet to be sure of its spin.", "ωB97M-V": 1.38, "PBE0-D3(BJ)": 1.5, "r²SCAN-D4": 1.69, "B2GP-PLYP-D3(BJ)": 1.39, "CCSD(T)": 1.38}], "agreement": {"margin": 0.05, "all methods": {"on_each_member's_sign": {"agree": 7, "disagree": 0}, "on_each_pair's_order": {"agree": 18, "disagree": 2, "too_close_to_tell": 1}}, "PBE0-D3(BJ) against ωB97M-V": {"on_each_member's_sign": {"agree": 7, "disagree": 0}, "on_each_pair's_order": {"agree": 20, "disagree": 0, "too_close_to_tell": 1}, "mean_difference": 0.209, "mean_absolute_difference_as_percent_of_the_mean_size": 14.5, "mean_absolute_difference_in_changes_between_members_as_percent_of_their_mean_size": 4.8}, "r²SCAN-D4 against ωB97M-V": {"on_each_member's_sign": {"agree": 7, "disagree": 0}, "on_each_pair's_order": {"agree": 20, "disagree": 0, "too_close_to_tell": 1}, "mean_difference": 0.274, "mean_absolute_difference_as_percent_of_the_mean_size": 19.1, "mean_absolute_difference_in_changes_between_members_as_percent_of_their_mean_size": 4.8}, "B2GP-PLYP-D3(BJ) against ωB97M-V": {"on_each_member's_sign": {"agree": 7, "disagree": 0}, "on_each_pair's_order": {"agree": 18, "disagree": 2, "too_close_to_tell": 1}, "mean_difference": 0.263, "mean_absolute_difference_as_percent_of_the_mean_size": 18.3, "mean_absolute_difference_in_changes_between_members_as_percent_of_their_mean_size": 15.6}, "CCSD(T) against ωB97M-V": {"on_each_member's_sign": {"agree": 7, "disagree": 0}, "on_each_pair's_order": {"agree": 19, "disagree": 0, "too_close_to_tell": 2}, "mean_difference": 0.0886, "mean_absolute_difference_as_percent_of_the_mean_size": 6.2, "mean_absolute_difference_in_changes_between_members_as_percent_of_their_mean_size": 3.2}}}, {"quantity": "the threshold at 0 K of dissociative ionisation, in eV", "methods_and_checks": ["A threshold is the least energy that an electron has to bring for the parts at rest, with no barrier or resonance calculated, and a negative one means that the step gives out energy. Single points in PySCF, in a triple-zeta basis with diffuse functions (quadruple zeta for CCSD(T)), on ωB97X-D3(BJ) structures, with a shared spin–orbit shift and, unless the value is vertical, zero-point energy. A member may never have been made. Each ion has the lowest form that any start reached. Other isomers weren't searched for, and may lie lower. The check that follows covers only the members that are marked as within it. On 16 measured thresholds of dissociative ionisation (of halomethanes, three hydrides and three carbonyls), ωB97M-V is off by a mean of 0.25 eV (2.1%), which passes the limit of 3% that was set beforehand, as do its trends."], "members": [{"member": "e⁻ + OsH4 → OsH3⁺ + H + 2 e⁻ (X = H)", "ωB97M-V": 11.37, "PBE0-D3(BJ)": 11.3, "r²SCAN-D4": 11.55, "B2GP-PLYP-D3(BJ)": 11.34, "CCSD(T)": 11.39}, {"member": "e⁻ + OsMe4 → OsMe3⁺ + CH3 + 2 e⁻ (X = Me)", "ωB97M-V": 10.06, "PBE0-D3(BJ)": 10.01, "r²SCAN-D4": 9.84, "B2GP-PLYP-D3(BJ)": 10.12, "CCSD(T)": 10.15}, {"member": "e⁻ + OsF4 → OsF3⁺ + F + 2 e⁻ (X = F)", "note": "The methods disagree on the spin of OsF4: the triplet is lower in r²SCAN-D4, by up to 0.07 eV. The relaxed OsF4 is taken as the quintet in every method.", "ωB97M-V": 13.94, "PBE0-D3(BJ)": 13.96, "r²SCAN-D4": 13.98, "B2GP-PLYP-D3(BJ)": 13.9, "CCSD(T)": 14.08}, {"member": "e⁻ + OsCl4 → OsCl3⁺ + Cl + 2 e⁻ (X = Cl)", "note": "The methods disagree on the spin of OsCl4: the singlet is lower in B2GP-PLYP-D3(BJ), by up to 0.04 eV. The relaxed OsCl4 is taken as the quintet in every method.", "ωB97M-V": 11.61, "PBE0-D3(BJ)": 11.64, "r²SCAN-D4": 11.59, "B2GP-PLYP-D3(BJ)": 11.44, "CCSD(T)": 11.54}, {"member": "e⁻ + OsBr4 → OsBr3⁺ + Br + 2 e⁻ (X = Br)", "note": "The methods disagree on the spin of OsBr4: the quintet is lower in PBE0-D3(BJ) and r²SCAN-D4, by up to 0.02 eV. The relaxed OsBr4 is taken as the singlet in every method.", "ωB97M-V": 10.97, "PBE0-D3(BJ)": 11.01, "r²SCAN-D4": 10.95, "B2GP-PLYP-D3(BJ)": 11.03, "CCSD(T)": 10.93}, {"member": "e⁻ + OsI4 → OsI3⁺ + I + 2 e⁻ (X = I)", "ωB97M-V": 10.1, "PBE0-D3(BJ)": 10.16, "r²SCAN-D4": 10.05, "B2GP-PLYP-D3(BJ)": 10.29, "CCSD(T)": 9.97}, {"member": "e⁻ + Os(OH)4 → Os(OH)3⁺ + OH + 2 e⁻ (X = OH, hydroxo)", "note": "The methods disagree on the spin of Os(OH)4: the singlet is lower in ωB97M-V, by up to 0.02 eV. The relaxed Os(OH)4 is taken as the triplet in every method. The quintet of Os(OH)4 lies too close to its triplet to be sure of its spin.", "ωB97M-V": 10.97, "PBE0-D3(BJ)": 10.86, "r²SCAN-D4": 10.94, "B2GP-PLYP-D3(BJ)": 10.95, "CCSD(T)": 11.11}], "agreement": {"margin": 0.05, "all methods": {"on_each_member's_sign": {"agree": 7, "disagree": 0}, "on_each_pair's_order": {"agree": 18, "disagree": 2, "too_close_to_tell": 1}}, "PBE0-D3(BJ) against ωB97M-V": {"on_each_member's_sign": {"agree": 7, "disagree": 0}, "on_each_pair's_order": {"agree": 19, "disagree": 0, "too_close_to_tell": 2}, "mean_difference": -0.0114, "mean_absolute_difference_as_percent_of_the_mean_size": 0.5, "mean_absolute_difference_in_changes_between_members_as_percent_of_their_mean_size": 5.4}, "r²SCAN-D4 against ωB97M-V": {"on_each_member's_sign": {"agree": 7, "disagree": 0}, "on_each_pair's_order": {"agree": 18, "disagree": 0, "too_close_to_tell": 3}, "mean_difference": -0.0171, "mean_absolute_difference_as_percent_of_the_mean_size": 0.7, "mean_absolute_difference_in_changes_between_members_as_percent_of_their_mean_size": 9.2}, "B2GP-PLYP-D3(BJ) against ωB97M-V": {"on_each_member's_sign": {"agree": 7, "disagree": 0}, "on_each_pair's_order": {"agree": 19, "disagree": 0, "too_close_to_tell": 2}, "mean_difference": 0.00714, "mean_absolute_difference_as_percent_of_the_mean_size": 0.7, "mean_absolute_difference_in_changes_between_members_as_percent_of_their_mean_size": 9.1}, "CCSD(T) against ωB97M-V": {"on_each_member's_sign": {"agree": 7, "disagree": 0}, "on_each_pair's_order": {"agree": 19, "disagree": 0, "too_close_to_tell": 2}, "mean_difference": 0.0214, "mean_absolute_difference_as_percent_of_the_mean_size": 0.8, "mean_absolute_difference_in_changes_between_members_as_percent_of_their_mean_size": 9.0}}}, {"quantity": "the threshold at 0 K of dissociative attachment, with the electron on what remains, in eV", "methods_and_checks": ["A threshold is the least energy that an electron has to bring for the parts at rest, with no barrier or resonance calculated, and a negative one means that the step gives out energy. Single points in PySCF, in a triple-zeta basis with diffuse functions (quadruple zeta for CCSD(T)), on ωB97X-D3(BJ) structures, with a shared spin–orbit shift and, unless the value is vertical, zero-point energy. A member may never have been made. Each ion has the lowest form that any start reached. Other isomers weren't searched for, and may lie lower. Thresholds of attachment aren't checked against measurements."], "members": [{"member": "e⁻ + OsH4 → OsH3⁻ + H (X = H)", "note": "The methods disagree on the spin of OsH3⁻: in CCSD(T) the singlet, at the neutral's structure, is 0.06 eV below the relaxed triplet that is given, in electronic energy. The methods disagree on the spin of OsH3⁻: the singlet is lower in r²SCAN-D4 and B2GP-PLYP-D3(BJ), by up to 0.03 eV. The relaxed OsH3⁻ is taken as the triplet in every method.", "ωB97M-V": 1.74, "PBE0-D3(BJ)": 1.82, "r²SCAN-D4": 1.97, "B2GP-PLYP-D3(BJ)": 1.79, "CCSD(T)": 1.8}, {"member": "e⁻ + OsMe4 → OsMe3⁻ + CH3 (X = Me)", "ωB97M-V": 2.2, "PBE0-D3(BJ)": 2.26, "r²SCAN-D4": 2.16, "B2GP-PLYP-D3(BJ)": 2.12, "CCSD(T)": 1.98}, {"member": "e⁻ + OsF4 → OsF3⁻ + F (X = F)", "note": "The methods disagree on the spin of OsF4: the triplet is lower in r²SCAN-D4, by up to 0.07 eV. The relaxed OsF4 is taken as the quintet in every method.", "ωB97M-V": 1.57, "PBE0-D3(BJ)": 1.78, "r²SCAN-D4": 2.04, "B2GP-PLYP-D3(BJ)": 1.62, "CCSD(T)": 1.56}, {"member": "e⁻ + OsCl4 → OsCl3⁻ + Cl (X = Cl)", "note": "The methods disagree on the spin of OsCl4: the singlet is lower in B2GP-PLYP-D3(BJ), by up to 0.04 eV. The relaxed OsCl4 is taken as the quintet in every method.", "ωB97M-V": -0.4, "PBE0-D3(BJ)": 0.04, "r²SCAN-D4": 0.34, "B2GP-PLYP-D3(BJ)": -0.1, "CCSD(T)": -0.33}, {"member": "e⁻ + OsBr4 → OsBr3⁻ + Br (X = Br)", "note": "The methods disagree on the spin of OsBr4: the quintet is lower in PBE0-D3(BJ) and r²SCAN-D4, by up to 0.02 eV. The relaxed OsBr4 is taken as the singlet in every method. CCSD(T) is unsure, since its triples move it by 0.60 eV for this value.", "ωB97M-V": -0.88, "PBE0-D3(BJ)": -0.36, "r²SCAN-D4": -0.07, "B2GP-PLYP-D3(BJ)": -0.16, "CCSD(T)": -0.69}, {"member": "e⁻ + OsI4 → OsI3⁻ + I (X = I)", "note": "ωB97M-V is 0.37 eV from CCSD(T) for this value, so the main value is unsure. CCSD(T) is unsure, since its triples move it by 0.67 eV for this value.", "ωB97M-V": -1.5, "PBE0-D3(BJ)": -0.85, "r²SCAN-D4": -0.63, "B2GP-PLYP-D3(BJ)": -0.36, "CCSD(T)": -1.13}, {"member": "e⁻ + Os(OH)4 → Os(OH)3⁻ + OH (X = OH, hydroxo)", "note": "The methods disagree on the spin of Os(OH)4: the singlet is lower in ωB97M-V, by up to 0.02 eV. The relaxed Os(OH)4 is taken as the triplet in every method. The quintet of Os(OH)4 lies too close to its triplet to be sure of its spin. Its own record has more doubts.", "ωB97M-V": 1.96, "PBE0-D3(BJ)": 1.98, "r²SCAN-D4": 2.29, "B2GP-PLYP-D3(BJ)": 1.84, "CCSD(T)": 1.8}], "agreement": {"margin": 0.05, "all methods": {"on_each_member's_sign": {"agree": 6, "disagree": 1}, "on_each_pair's_order": {"agree": 18, "disagree": 2, "too_close_to_tell": 1}}, "PBE0-D3(BJ) against ωB97M-V": {"on_each_member's_sign": {"agree": 6, "disagree": 0, "too_close_to_tell": 1}, "on_each_pair's_order": {"agree": 20, "disagree": 0, "too_close_to_tell": 1}, "mean_difference": 0.283, "mean_absolute_difference_as_percent_of_the_mean_size": 19.3, "mean_absolute_difference_in_changes_between_members_as_percent_of_their_mean_size": 16.8}, "r²SCAN-D4 against ωB97M-V": {"on_each_member's_sign": {"agree": 6, "disagree": 1}, "on_each_pair's_order": {"agree": 19, "disagree": 2}, "mean_difference": 0.487, "mean_absolute_difference_as_percent_of_the_mean_size": 34.0, "mean_absolute_difference_in_changes_between_members_as_percent_of_their_mean_size": 22.7}, "B2GP-PLYP-D3(BJ) against ωB97M-V": {"on_each_member's_sign": {"agree": 7, "disagree": 0}, "on_each_pair's_order": {"agree": 20, "disagree": 0, "too_close_to_tell": 1}, "mean_difference": 0.294, "mean_absolute_difference_as_percent_of_the_mean_size": 24.0, "mean_absolute_difference_in_changes_between_members_as_percent_of_their_mean_size": 29.8}, "CCSD(T) against ωB97M-V": {"on_each_member's_sign": {"agree": 7, "disagree": 0}, "on_each_pair's_order": {"agree": 20, "disagree": 0, "too_close_to_tell": 1}, "mean_difference": 0.0429, "mean_absolute_difference_as_percent_of_the_mean_size": 10.5, "mean_absolute_difference_in_changes_between_members_as_percent_of_their_mean_size": 13.5}}}]}